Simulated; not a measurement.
{"formula": "Tl3Y3UTe8", "space_group": "R-3m", "property": "Bader charges", "method": {"name": "r²SCAN+rVV10, with Bader's analysis of the density", "program": "our DFT code", "known_error": "In our tests on over 100 crystals, our DFT code's and VASP's mean charges of an element differed by 0.01 e in the median, and by about 0.3 e at most, in perchlorates, where our DFT code's match a calculation with all the electrons."}, "notes": ["Sites are numbered by element in the order of the structure's list, and are given only where an element's atoms differ by 0.05 e or more.", "A Bader charge is not an oxidation state: in a salt it's usually smaller, and in an alloy it also counts how the atoms share the space.", "Our own script averages the atoms' charges, and gives any maximum of the density on a bond between two like atoms of a non-metal or metalloid to those atoms.", "The values leave out spin–orbit coupling.", "The remaining notes are on the crystal's structure and ground state.", "A partly filled 5f shell has several states in r²SCAN, and a calculation can end in one that is up to 0.1 eV per atom above the lowest, with another gap and another ranking of the magnetic orders.", "The ground state's moments on uranium are the spins alone, without the orbital moments that spin–orbit coupling brings. The real moments on uranium, and their order, may be quite different, or they may vanish.", "With spin–orbit coupling a gap in r²SCAN+rVV10 is usually too narrow, so it needn't be nearer the real one than the gap without.", "r²SCAN+rVV10 can choose the wrong magnetic order, or give one to a crystal that really has none."], "caution": "The crystal's structure or ground state is in some doubt; see the notes after the results.", "structure": {"cell": {"a": 8.796, "c": 24.259}, "sites": [["Tl", "9d", 0.5, 0, 0.5], ["Y", "9e", 0.5, 0, 0], ["U", "3a", 0, 0, 0], ["Te", "6c", 0, 0, 0.2613], ["Te", "18h", 0.1671, 0.8329, 0.0721]], "relaxed_in": "r²SCAN+rVV10", "starting_structure": "a calculated one from the Alexandria database"}, "values": {"mean_charges_e": {"Tl": 0.51, "Y": 1.85, "U": 1.79, "Te": -1.11}, "charges_of_unlike_sites_e": {"Te1": -1.17, "Te2": -1.09}, "mean_basin_volumes_Å3": {"Tl": 32.4, "Y": 16.5, "U": 22.9, "Te": 45.7}}, "ground_state": {"method": "r²SCAN+rVV10", "program": "our DFT code", "energy_above_hull_meV_per_atom": 31, "magnetic_order": "ferromagnetic", "kind_of_order_is_decided_in_this_method": false}, "notes_on_the_results": {"notes": ["The remaining notes are on the crystal's structure and ground state.", "The magnetic order is undecided, since the orders that were compared may have ended in different structures or states.", "A distortion to a lower symmetry shifts atoms by up to 0.02 Å, which is averaged out in the structure that is given.", "In r²SCAN+rVV10, a gap as narrow as this crystal's is often half the real one, or less."]}, "run_times": {"this_property": ["Our DFT code, r²SCAN+rVV10 single point with Bader charges (15 atoms, 72 k-points, spin-polarised): 7.3 min on 16 vCPUs (AMD EPYC)."]}}